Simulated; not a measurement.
{"formula": "Pb5ZrTi4O15", "space_group": "Cmm2", "property": "Seebeck coefficient against doping and temperature", "of": {"carriers": "electrons"}, "method": {"name": "Boltzmann equation at a constant relaxation time, on r²SCAN's bands with spin–orbit coupling", "program": "The DFT code and BoltzTraP2 26.3.1", "known_error": "In our only tests with gaps over 1 eV in r²SCAN, on three oxides and TiCoSb, whose gaps reach 2.2 eV, it fell short of all 14 measured coefficients, typically by a third. Our checks add no k-points between the lines that a note describes, so a value can occasionally be off by several times what they show, above all where many bands cross near an edge, as in a supercell."}, "notes": ["Each mass is that of one parabolic band with as many electrons and the same conductivity or Seebeck coefficient.", "While one sign of carrier conducts, the coefficient depends on how the relaxation time changes with energy, and not on its length. The second set of values has scattering in proportion to the density of states, which in doped crystals missed measurements by more, nearly always falling short, and sometimes had the wrong sign.", "The highest power factor is sought among the dopings of 10¹⁷ to 10²¹ per cm³ that give the coefficient the carriers' own sign, and leave the Fermi level within 0.5 eV of the gap.", "Doping only moves the Fermi level in the static crystal's bands, which is crude at 10²¹ per cm³. Phonon drag and polarons are left out, and whether the crystal can be so doped or so heated isn't calculated.", "The remaining notes are on the crystal's structure and ground state.", "The gap in r²SCAN is typically 20 to 30% too narrow, by our tests."], "caution": "Some of these results are doubtful; see the notes after them.", "structure": {"cell": {"a": 5.526, "b": 27.645, "c": 4.381}, "sites": [["Pb", "2a", 0, 0, 0], ["Pb", "4e", 0, 0.2004, -0.0056], ["Pb", "4e", 0, 0.3974, 0.9962], ["Zr", "2b", 0, 0.5, 0.4433], ["Ti", "4e", 0, 0.1025, 0.4478], ["Ti", "4e", 0, 0.2991, 0.4461], ["O", "2b", 0, 0.5, 0.8924], ["O", "4c", 0.25, 0.25, 0.3507], ["O", "4e", 0, 0.103, 0.8459], ["O", "4e", 0, 0.2997, 0.8443], ["O", "8f", 0.2403, 0.0529, 0.3517], ["O", "8f", 0.2484, 0.3485, 0.3477]], "relaxed_in": "r²SCAN", "starting_structure": "a calculated one from the Materials Project"}, "values": {"net_doping_per_cm3": [1e+18, 1e+19, 1e+20, 1e+21], "seebeck_coefficient_microvolt_per_K": {"300 K": [-605, -407, -214, -41], "600 K": [-667, -468, -270, -76], "900 K": [-698, -499, -301, -103]}, "seebeck_coefficient_with_scattering_by_density_of_states_microvolt_per_K": {"300 K": [-564, -367, -182, -46], "600 K": [-651, -453, -258, -84], "900 K": [-691, -492, -295, -103]}, "seebeck_coefficient_by_axis_microvolt_per_K": {"a": {"300 K": [-613, -415, -222, -55], "600 K": [-680, -482, -284, -89], "900 K": [-710, -512, -314, -113]}, "b": {"300 K": [-595, -397, -202, -11], "600 K": [-644, -446, -246, -41], "900 K": [-671, -472, -273, -74]}, "c": {"300 K": [-569, -371, -182, -20], "600 K": [-642, -444, -248, -64], "900 K": [-698, -500, -304, -147]}}, "conductivity_over_relaxation_time_1e18_per_ohm_m_s": {"300 K": [0.023, 0.23, 2.3, 17], "600 K": [0.02, 0.2, 1.9, 16], "900 K": [0.017, 0.17, 1.7, 14]}, "conductivity_over_relaxation_time_by_axis_1e18_per_ohm_m_s": {"a": {"300 K": [0.04, 0.4, 3.9, 36], "600 K": [0.037, 0.37, 3.7, 34], "900 K": [0.035, 0.35, 3.5, 31]}, "b": {"300 K": [0.029, 0.29, 2.8, 16], "600 K": [0.022, 0.21, 2.1, 13], "900 K": [0.017, 0.17, 1.6, 11]}, "c": {"300 K": [0.00071, 0.007, 0.062, 0.34], "600 K": [0.00048, 0.0048, 0.045, 0.29], "900 K": [0.00039, 0.0039, 0.038, 0.3]}}, "fermi_level_above_the_conduction_band_bottom_eV": {"300 K": [-0.12, -0.06, 0.01, 0.14], "600 K": [-0.29, -0.17, -0.05, 0.14], "900 K": [-0.48, -0.3, -0.12, 0.12]}, "conductivity_mass_in_electron_masses": {"300 K": [1.2, 1.2, 1.3, 1.6], "600 K": [1.4, 1.4, 1.5, 1.8], "900 K": [1.6, 1.6, 1.7, 2.0]}, "seebeck_mass_in_electron_masses": {"300 K": [2.4, 2.4, 2.3, 1.4], "600 K": [1.9, 1.9, 1.9, 1.3], "900 K": [1.6, 1.6, 1.6, 1.2]}, "highest_power_factor_over_relaxation_time_1e10_W_per_m_K2_s": {"300 K": 11, "600 K": 17, "900 K": 21}, "doping_at_that_power_factor_per_cm3": {"300 K": 2e+20, "600 K": 3e+20, "900 K": 4e+20}, "seebeck_coefficient_at_that_power_factor_microvolt_per_K": {"300 K": -167, "600 K": -182, "900 K": -185}, "gap_of_these_bands_eV": 2.27}, "ground_state": {"method": "r²SCAN", "program": "dft", "energy_above_hull_meV_per_atom": 10, "magnetic_order": "none"}, "notes_on_the_results": {"notes": ["The bands have a gap of 2.27 eV, against a gap of 2.30 eV without spin–orbit coupling.", "The sums count the calculated bands' states within 1.2 eV of the band edges, with BoltzTraP2's limit on the Fermi function's argument (fd._FD_XMAX) set to 60. For the second set, our script finds the mean squared velocity at each energy in bins of 0.005 meV, on up to eight randomly shifted k-meshes.", "BoltzTraP2 interpolated the bands from 1,058 k-points that symmetry leaves distinct, and misses further points near the edges by about 1 meV. The crystal's lattice planes lie up to 13.8 Å apart, so each k-point near a band edge was put on a line of 16 across the zone, at right angles to those planes. As a check, the sums were repeated with lines of half as many, and with a Fourier series that is smoother from one line to the next, each time with other random shifts. That changes the given tables of Seebeck coefficients and conductivities by 1% or less, with a coefficient's size taken as at least 86 μV/K and at most 500.", "The values without an axis are for grains of all orientations side by side. It can conduct under 5% as well along c as it does at best, so the coefficient there is of little use."]}, "run_times": {"this_property": ["r²SCAN+SOC single point with band energies, 4 runs (25 atoms, 30 k-points): from 46 s (bands at 26 k-points) to 2.5 min (bands at 148 k-points) on 16 vCPUs (AMD EPYC), summing to 5.8 min.", "r²SCAN+SOC single point with band energies, 5 runs (25 atoms, 30 k-points): from 4.6 min to 9.3 min (both of those: bands at 158 k-points) on 16 vCPUs (Intel Xeon), summing to 30 min.", "BoltzTraP2, band interpolation and Boltzmann transport, 3 runs (25 atoms, 34 bands): from 43 s to 46 s (both of those: 1,058 irreducible k-points) on 4 vCPUs (AMD EPYC), summing to 2.2 min.", "Together these used 9.6 vCPU-hours."]}}